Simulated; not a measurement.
{"formula": "La2AgTe4", "space_group": "P2_1/m", "property": "orbital make-up of the electronic states", "method": {"name": "r²SCAN+rVV10, with Löwdin's projections of the states", "program": "our DFT code", "known_error": "In our tests on 61 crystals, our DFT code and VASP agreed within 0.05 eV on a centre and 1 point on a share nine times in ten, but another choice of orbitals often changes a share by 10 to 60% of itself, and typically moves a centre by 0.1 eV, or by 0.3 for an early metal's d and 0.7 for a metal's p."}, "notes": ["Our DFT code projects the states on free atoms' orbitals, made orthogonal by Löwdin's method, and our own script averages over energy, so counts and shares are approximate.", "A shell's centre is the mean energy of the middle 80% of its filled states, over all its element's atoms, and its marks are the means around their 10% and 90% points. Its count includes its share of the bonds, so a formally empty shell has one too.", "Energies are from the Fermi level, and states are counted down to −12 eV, or −17 for La 5d, Te 5s and Te 5p. A shell may have gaps between its marks, so its centre is a mean and needn't be a level. Weight in a distant band can pull a mark far out, and the centre too.", "Densities of states are of both spins, and are converged to about 5%, except beside narrow peaks and in dips. Those at the Fermi level are averaged over about 0.1 eV, so beside a steep edge they take in its tail.", "The rest of the states lies in shells that aren't named, such as most elements' outer s, or in no orbital, as between the atoms. Most metals' empty p shells aren't projected on, so their neighbours' counts and shares take in part of that weight.", "The d shell of La is wide enough to take in part of the neighbours' states, so its weight in the filled states and at the Fermi level can be too high.", "The f shell of La is empty in the free atom, so its count is mixed in from other states, and its weight in the filled states and at the Fermi level depends much on the projection.", "These states are calculated without spin–orbit coupling, which would split Te 5p."], "structure": {"cell": {"a": 7.813, "b": 6.455, "c": 9.077, "beta": 106.76}, "sites": [["Ag", "2e", 0.2275, 0.25, 0.18], ["La", "2e", 0.7508, 0.25, 0.563], ["La", "2e", 0.7702, 0.25, 0.0683], ["Te", "2e", 0.0647, 0.25, 0.8758], ["Te", "2e", 0.0704, 0.25, 0.4073], ["Te", "4f", 0.477, 0.0104, 0.7476]], "relaxed_in": "r²SCAN+rVV10", "starting_structure": "a calculated one from the Alexandria database"}, "values": {"filled_shells": {"Ag 4d": {"electrons_per_atom": 9.8, "centre_eV": -5.32, "lower_mark_eV": -5.8, "upper_mark_eV": -3.4}, "La 5d": {"electrons_per_atom": 1.9, "centre_eV": null, "lower_mark_eV": null, "upper_mark_eV": -1.7}, "La 4f": {"electrons_per_atom": 0.2, "centre_eV": -2.12, "lower_mark_eV": -4.6, "upper_mark_eV": -0.9}, "Te 5s": {"electrons_per_atom": 1.7, "centre_eV": -11.58, "lower_mark_eV": -12.6, "upper_mark_eV": -9.3}, "Te 5p": {"electrons_per_atom": 4.5, "centre_eV": -3.12, "lower_mark_eV": -5.3, "upper_mark_eV": -1.5}}, "states_at_the_fermi_level_per_eV_per_atom": 0.11, "mean_states_per_eV_per_atom_in_ranges_from_the_fermi_level": {"−1.5 to 0 eV": 0.2, "−0.3 to 0 eV": 0.09, "0 to 0.3 eV": 0.12, "0 to 1.5 eV": 1.84}, "shares_at_the_fermi_level_percent": {"Te 5p": 47, "La 5d": 30, "La 4f": 11, "Te 5s": 2, "Ag 4d": 2, "the rest": 7}, "states_at_the_fermi_level_per_eV_per_atom_of_its_element": {"Ag 4d": 0.017, "La 5d": 0.11, "La 4f": 0.039, "Te 5s": 0.005, "Te 5p": 0.088}}, "ground_state": {"method": "r²SCAN+rVV10", "program": "our DFT code", "energy_above_hull_meV_per_atom": 69, "magnetic_order": "none"}, "notes_on_the_results": {"notes": ["Part of La 5d lies far down, among the s bands, which pull its lower mark down to −9.7 eV, and can pull its centre too, which comes out at −3.56 eV, so neither is given as a value.", "Within 1.5 eV of the Fermi level the density of states, per eV and atom and averaged over about 0.1 eV, is highest (10.83) at the upper end of that range. Within 1.5 eV of the Fermi level it is lowest (0.078) at −0.65 eV."]}, "run_times": {"this_property": ["Our DFT code, r²SCAN+rVV10 single point with density of states (14 atoms, 120 k-points, 720-point k-mesh for the density of states): 2.2 min on 16 vCPUs (Intel Xeon)."]}}